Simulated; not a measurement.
{"formula": "CuHg2GaTe4", "space_group": "I-42m", "property": "vacancy", "of": {"defect": "Cu vacancy", "charge": 0}, "method": {"name": "r²SCAN+rVV10 supercell, relaxed in a fixed cell", "program": "dft", "known_error": "In 25 pure metals the vacancy's energy was 0.3 eV from the measured one on average and up to 1.1 eV off, and five vacancies other than O's in compounds with a gap were 0.2 to 1.1 eV too low; no alloy or metallic compound was checked, and of magnetic compounds only two oxides, whose O vacancies were 0.3 and 0.9 eV too high."}, "notes": ["It is in a supercell of 48 atoms that repeats every 11.7 Å.", "In the compound the chemical potential of Cu is at most its element's, and wherever it is lower, the vacancy costs less by as much.", "This functional tends to spread holes that may really be localised, with a distortion and a deep level, and no starting structure was made to localise a single one.", "Only the neutral defect was calculated, though in a crystal with a gap a charged one may cost less.", "The values leave out spin–orbit coupling.", "The remaining notes are on the crystal's structure and ground state.", "r²SCAN+rVV10 puts Cu's and Ag's filled d levels too high, so such a compound's gap is typically 0.6 to 1.1 eV too narrow, and can close."], "caution": "Some of these results are doubtful; see the notes after them.", "structure": {"cell": {"a": 6.214, "c": 12.686}, "sites": [["Cu", "2a", 0, 0, 0], ["Hg", "4d", 0, 0.5, 0.25], ["Ga", "2b", 0, 0, 0.5], ["Te", "8i", 0.245, 0.245, 0.1117]], "relaxed_in": "r²SCAN+rVV10", "starting_structure": "a calculated one, made by putting other elements into a structure from the Materials Project or the Crystallography Open Database and relaxing it with the learned potential PET-OMat"}, "values": {"formation_energy_with_its_atom_put_in_its_element_eV": 0.1, "the_same_with_no_atom_moved_eV": 0.32, "element_as": "fcc Cu (space group Fm-3m)", "change_of_net_moment_muB": null}, "ground_state": {"method": "r²SCAN+rVV10", "program": "dft", "energy_above_hull_meV_per_atom": 13, "magnetic_order": "none"}, "notes_on_the_results": {"notes": ["Relaxing moves the nearest atoms: 4 Te by 0.10 Å inwards.", "It has no moment in this cell, where both spins share an odd number of electrons equally, though a lone vacancy would have at least one unpaired. The crystal's gap in r²SCAN+rVV10 is 0.08 eV, and the vacancy leaves 1.0 holes in the valence band or near it. Electrons or holes crowd the band of so small a cell, and an estimate of that, 0.23 eV, has been taken off the energy. Even so, the vacancy's energy can lie 0.5 eV from a lone one's.", "A learned potential (PET-OMat) gave DFT its first guess, and found no other low minimum by pushing the atoms around this vacancy. Two further starting structures for DFT had a new bond between two of the vacancy's anions. Those gave no clearly lower form.", "The remaining notes are on the crystal's structure and ground state.", "Another structure of this formula, one from Alexandria in space group I-4, lies 13 meV per atom below the crystal."]}, "run_times": {"this_property": ["The learned potential PET-OMat, relaxations of a supercell with a vacancy (47 atoms, 1 defect position): 31 s on 16 vCPUs (AMD EPYC).", "r²SCAN+rVV10 relaxation in a fixed cell, 4 runs (12 k-points): from 72 s (47 atoms, 5 steps) to 2.1 min (47 atoms, 7 steps) on 16 vCPUs (Intel Xeon), summing to 6.1 min.", "r²SCAN+rVV10 single point, 8 runs (47 atoms): from 47 s (12 k-points) to 6.8 min (120 k-points) on 16 vCPUs (Intel Xeon), summing to 20 min.", "r²SCAN+rVV10 single point, 2 runs (8 atoms): 21 s (72 k-points) and 3.1 min (720 k-points) on 4 vCPUs (Intel Xeon 6975P-C).", "Together these used 7.2 vCPU-hours.", "Its runs, timed or not, include those on the perfect crystal, but not any shared ones behind its element's energy."]}}